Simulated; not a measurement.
{"material": "amorphous SiO₂/largely crystalline HfO₂ with an oxide layer of Y", "family": "dipole layers between amorphous silica and largely crystalline hafnia", "design": {"dopant": "Y", "codopant": null, "share": 50}, "added_cations_1e14_per_cm2": {"Y": 7.26}, "method": "Learned potentials made this structure. NEP89 quenched the two films, and PET-MAD relaxed them, and then, with every mass set to 25 u, melted the middle of the stack at 5000 K, held it at 3200 K for 4.5 ps, cooled it to 1400 K in 9 ps and then to 100 K, and relaxed it. r²SCAN at 500 eV (PAW, Γ point, dipole correction) then relaxed it for up to 12 steps, towards 0.12 eV/Å. Atoms tagged 0 stayed where the potentials put them, and those tagged 2 moved as one body. The undoped stacks' and crystalline oxides' values were calculated beforehand in the DFT code, with the same PAW files. A threshold shift is the vacuum step of a blank, which is the same stack with a layer of HfO₂, less this stack's.", "check_against_measurements": "This method missed its check: for six elements, differences between mean shifts were 0.32 V off, where 0.25 was allowed and predicting no change gives 0.44. That supports a large change's direction, and not its size. The other quantities are unchecked. Measured with Y alone, in other stacks: −0.14 V for 0.1 nm of its oxide, and −0.22 V for 0.7 nm (Zheng et al., IEEE Transactions on Electron Devices, 2022).", "limits": "There is no silicon channel, gate metal or fixed charge, and the layer was put at the interface by hand. The potentials have no explicit long-range electrostatics. PET-MAD's energies favour large dipoles more than r²SCAN's do, so it probably exaggerates differences between layers. The slab's free faces can set its gap. The melt's height is fixed by an assumed volume for each oxide, which the added thickness mostly repeats.", "note": "This is one small glass. Its step scatters from glass to glass by 0.6 to 1.2 V, depending on the layer, so only the mean of many is a prediction. A state's shares are as the DFT code divides it among the atoms, and another division would give other shares.", "zero_of_the_shifts": "The blank only adds HfO₂ to HfO₂, which should shift nothing, yet its vacuum step lies 0.26 ± 0.05 V from that of the stack with no layer, for an unknown cause. So the zero of these shifts is unsure by about that much, and those from the blank were mostly more negative than the measured ones.", "threshold_shift_of_all_cells_V": {"mean": -0.468, "standard_error": 0.07, "cells": 128, "mean_from_the_stack_with_no_layer": -0.203}, "r2SCAN": {"vacuum_step_hafnia_less_silica_eV": -1.357, "slab_gap_eV": 3.726, "highest_filled_state_shares": {"O": 0.94, "Si": 0.03, "Hf": 0.0, "Y": 0.02}, "lowest_empty_state_shares": {"O": 0.51, "Si": 0.0, "Hf": 0.41, "Y": 0.07}, "threshold_shift_V": 0.186, "largest_force_left_eV_per_angstrom": 0.083, "dopants": {"Y": {"effective_coordination_number": 4.86, "oxygen_bond_angstrom": 2.236, "share_of_its_oxygens_on_Si": 0.33, "share_of_its_oxygens_on_Hf": 0.56}}, "Si_O_Si_bridges": 44, "oxygens_on_one_Si": 8, "O_O_bonds": 0}, "structure_from_the_learned_potentials": {"cell_angstrom": [10.5, 10.5, 29.0], "elements": "O O O O O Si Si O O O O O O O Si O O Si O O O Si Si Si Si O O Si O O O Si O Si O O O O O O O Si O O O Si O Si O O Si Si O O Si O Si O O Si Si O O O Si O Si O O Si O Si Hf Hf Hf Hf Hf O O O O Hf O O Hf O Hf Hf Hf O O O O Hf O Hf O O O O O O O O O O O O O O O Hf Hf O Hf O Hf O O O Hf O Hf O O O O Hf O Hf O Hf Hf Hf O O O O O O O O O Hf O O Y Y O Y O O Y O O Y Y O O O Y O O Y", "tags": "11101111001111100001111010001011000001101101100001000001001011000110000121212121212221212211122211122221221121121221221211112211111121221221221111111111111111111111", "positions_angstrom": [[2.18, 8.15, 15.114], [2.363, 7.948, 10.507], [2.138, 4.64, 9.971], [6.349, 4.383, 5.635], [6.94, 8.909, 9.235], [3.385, 7.87, 11.792], [1.723, 3.724, 11.265], [4.8, 7.505, 11.062], [3.03, 7.819, 5.987], [0.044, 4.913, 8.366], [10.265, 0.172, 10.015], [8.022, 4.244, 11.6], [8.151, 9.964, 11.37], [5.723, 5.186, 11.381], [1.859, 6.899, 14.147], [4.617, 9.996, 6.156], [5.6, 1.878, 5.641], [1.66, 4.864, 8.422], [2.139, 3.711, 7.39], [2.486, 3.768, 12.688], [7.461, 7.34, 11.319], [6.439, 3.739, 11.533], [2.478, 9.001, 9.294], [7.954, 4.515, 5.899], [6.041, 6.593, 10.71], [3.749, 8.804, 8.336], [10.024, 2.492, 7.321], [2.183, 3.877, 5.769], [6.199, 2.859, 10.153], [4.959, 3.397, 7.715], [10.223, 10.295, 12.869], [9.296, 3.32, 11.251], [3.728, 3.622, 5.339], [8.817, 10.15, 6.035], [9.662, 0.844, 5.304], [1.021, 2.878, 5.173], [1.15, 9.013, 8.334], [6.057, 3.185, 12.979], [6.365, 6.425, 9.134], [2.187, 6.271, 7.827], [0.154, 4.125, 11.684], [2.982, 1.312, 10.619], [5.723, 0.973, 8.114], [9.421, 8.346, 9.694], [2.571, 10.42, 9.991], [6.803, 7.678, 8.186], [1.872, 5.429, 5.36], [10.202, 9.527, 8.818], [5.679, 7.827, 7.017], [3.657, 9.143, 12.677], [5.149, 3.364, 6.087], [10.038, 2.383, 5.693], [9.385, 9.998, 7.537], [8.171, 4.303, 7.515], [5.798, 0.552, 6.532], [3.787, 2.123, 9.491], [9.48, 3.697, 8.263], [8.848, 3.365, 5.153], [9.2, 1.856, 11.878], [4.233, 8.568, 6.822], [8.008, 8.665, 10.444], [9.212, 3.062, 9.675], [7.244, 10.468, 6.152], [8.555, 5.945, 5.383], [9.135, 7.288, 6.102], [1.606, 2.182, 10.793], [5.248, 2.337, 8.909], [8.223, 7.359, 7.461], [0.26, 7.228, 6.28], [1.817, 6.752, 6.315], [8.934, 8.699, 5.301], [9.568, 0.318, 11.495], [0.966, 1.331, 23.411], [5.103, 5.368, 19.752], [3.56, 3.081, 22.326], [4.305, 10.284, 18.601], [8.809, 6.581, 22.302], [8.389, 2.807, 20.174], [2.444, 4.83, 22.03], [8.592, 6.637, 20.228], [7.689, 4.832, 22.018], [4.467, 3.028, 17.962], [4.931, 3.085, 23.799], [7.373, 10.075, 23.836], [6.225, 1.33, 23.422], [0.098, 1.287, 18.142], [3.561, 6.583, 22.323], [1.533, 1.201, 16.457], [8.807, 10.081, 22.302], [2.118, 3.079, 23.847], [7.938, 1.336, 18.067], [6.019, 4.033, 18.768], [2.753, 6.741, 12.785], [6.226, 4.831, 23.419], [10.176, 3.081, 23.778], [0.97, 4.828, 23.413], [5.949, 6.979, 19.075], [0.339, 4.142, 19.142], [9.203, 4.395, 14.048], [4.971, 1.337, 21.84], [4.971, 8.331, 21.839], [7.374, 6.581, 23.834], [2.116, 6.581, 23.839], [5.574, 2.77, 16.26], [7.69, 8.33, 22.015], [10.218, 1.334, 21.821], [2.807, 0.888, 14.984], [3.322, 6.512, 20.264], [10.218, 8.335, 21.823], [8.363, 8.039, 18.02], [1.291, 6.546, 18.753], [6.227, 8.328, 23.418], [9.411, 10.112, 17.942], [7.374, 3.082, 23.836], [0.97, 8.332, 23.41], [3.517, 3.497, 20.09], [3.559, 10.084, 22.322], [4.93, 10.084, 23.794], [0.352, 9.07, 18.851], [2.115, 10.082, 23.843], [6.532, 0.91, 16.071], [0.044, 10.257, 16.075], [7.065, 1.16, 19.904], [6.021, 9.802, 19.659], [10.177, 6.582, 23.777], [4.93, 6.583, 23.799], [8.495, 10.091, 20.034], [7.338, 8.211, 19.775], [3.135, 9.958, 20.232], [1.955, 8.372, 19.67], [5.319, 9.992, 16.876], [2.066, 4.869, 19.744], [8.807, 3.082, 22.303], [9.43, 2.87, 18.49], [2.442, 1.333, 22.028], [10.218, 4.829, 21.825], [5.343, 1.564, 18.975], [2.445, 8.335, 22.029], [4.968, 4.836, 21.84], [8.184, 1.556, 14.991], [10.174, 10.087, 23.776], [7.689, 1.33, 22.024], [3.126, 1.402, 17.761], [9.17, 10.279, 14.606], [4.877, 7.606, 15.688], [7.982, 9.917, 16.385], [3.228, 6.843, 16.736], [6.958, 7.921, 16.079], [5.567, 0.556, 14.431], [0.801, 4.209, 14.193], [3.118, 8.632, 18.064], [8.79, 4.349, 17.316], [8.679, 6.479, 13.414], [3.84, 1.264, 11.94], [0.938, 2.909, 15.903], [9.643, 6.159, 18.464], [7.679, 3.913, 15.359], [2.231, 5.622, 15.153], [8.303, 8.503, 14.286], [0.323, 6.578, 13.747], [3.974, 9.488, 14.712], [7.414, 6.039, 15.134], [3.572, 4.978, 18.129], [4.214, 2.218, 13.683]]}, "structure_after_r2SCAN": {"cell_angstrom": [10.5, 10.5, 29.0], "elements": "O O O O O Si Si O O O O O O O Si O O Si O O O Si Si Si Si O O Si O O O Si O Si O O O O O O O Si O O O Si O Si O O Si Si O O Si O Si O O Si Si O O O Si O Si O O Si O Si Hf Hf Hf Hf Hf O O O O Hf O O Hf O Hf Hf Hf O O O O Hf O Hf O O O O O O O O O O O O O O O Hf Hf O Hf O Hf O O O Hf O Hf O O O O Hf O Hf O Hf Hf Hf O O O O O O O O O Hf O O Y Y O Y O O Y O O Y Y O O O Y O O Y", "tags": "11101111001111100001111010001011000001101101100001000001001011000110000121212121212221212211122211122221221121121221221211112211111121221221221111111111111111111111", "positions_angstrom": [[2.012, 7.906, 15.003], [2.365, 7.785, 10.407], [2.132, 4.587, 9.964], [6.349, 4.383, 5.635], [6.949, 8.91, 9.23], [3.305, 7.785, 11.748], [1.672, 3.652, 11.227], [4.813, 7.551, 11.148], [3.03, 7.819, 5.987], [0.044, 4.913, 8.366], [10.226, 0.197, 9.977], [7.942, 4.234, 11.524], [8.14, 9.931, 11.378], [5.654, 5.183, 11.353], [1.776, 6.654, 14.014], [4.617, 9.996, 6.156], [5.6, 1.878, 5.641], [1.66, 4.864, 8.422], [2.139, 3.711, 7.39], [2.397, 3.645, 12.667], [7.448, 7.295, 11.266], [6.35, 3.729, 11.511], [2.469, 8.939, 9.288], [7.954, 4.515, 5.899], [5.994, 6.597, 10.7], [3.749, 8.804, 8.336], [10.024, 2.492, 7.321], [2.183, 3.877, 5.769], [6.055, 2.828, 10.171], [4.959, 3.397, 7.715], [10.25, 10.287, 12.797], [9.22, 3.285, 11.219], [3.728, 3.622, 5.339], [8.817, 10.15, 6.035], [9.662, 0.844, 5.304], [1.021, 2.878, 5.173], [1.15, 9.013, 8.334], [6.033, 3.186, 12.985], [6.294, 6.439, 9.12], [2.187, 6.271, 7.827], [0.097, 4.063, 11.614], [2.946, 1.249, 10.552], [5.723, 0.973, 8.114], [9.433, 8.34, 9.704], [2.52, 10.3, 10.09], [6.803, 7.678, 8.186], [1.872, 5.429, 5.36], [10.202, 9.527, 8.818], [5.679, 7.827, 7.017], [3.356, 9.101, 12.608], [5.149, 3.364, 6.087], [10.038, 2.383, 5.693], [9.385, 9.998, 7.537], [8.171, 4.303, 7.515], [5.798, 0.552, 6.532], [3.673, 1.994, 9.325], [9.48, 3.697, 8.263], [8.848, 3.365, 5.153], [9.107, 1.827, 11.852], [4.233, 8.568, 6.822], [8.009, 8.641, 10.437], [9.152, 3.029, 9.646], [7.244, 10.468, 6.152], [8.555, 5.945, 5.383], [9.135, 7.288, 6.102], [1.566, 2.115, 10.74], [5.167, 2.302, 8.886], [8.223, 7.359, 7.461], [0.26, 7.228, 6.28], [1.817, 6.752, 6.315], [8.934, 8.699, 5.301], [9.546, 0.312, 11.454], [0.868, 1.103, 23.12], [4.979, 5.127, 19.466], [3.463, 2.853, 22.035], [4.19, 10.079, 18.384], [8.711, 6.353, 22.012], [8.319, 2.585, 19.868], [2.347, 4.602, 21.739], [8.476, 6.417, 19.936], [7.592, 4.604, 21.727], [4.329, 2.797, 17.702], [4.834, 2.857, 23.508], [7.276, 9.847, 23.545], [6.128, 1.102, 23.131], [-0.019, 0.995, 18.027], [3.464, 6.355, 22.032], [1.351, 1.024, 16.35], [8.709, 9.853, 22.011], [2.02, 2.851, 23.556], [7.836, 1.13, 17.775], [5.9, 3.81, 18.475], [2.734, 6.588, 12.695], [6.128, 4.603, 23.128], [10.078, 2.853, 23.487], [0.873, 4.6, 23.122], [5.785, 6.766, 18.806], [0.216, 3.936, 18.864], [9.109, 4.162, 13.888], [4.873, 1.109, 21.549], [4.874, 8.103, 21.548], [7.277, 6.353, 23.542], [2.019, 6.353, 23.548], [5.375, 2.56, 15.96], [7.593, 8.102, 21.724], [10.12, 1.106, 21.53], [2.632, 0.853, 14.848], [3.195, 6.296, 19.978], [10.121, 8.107, 21.532], [8.186, 7.811, 17.743], [1.215, 6.301, 18.456], [6.13, 8.1, 23.126], [9.28, 9.858, 17.714], [7.276, 2.854, 23.544], [0.872, 8.104, 23.119], [3.416, 3.267, 19.814], [3.462, 9.856, 22.031], [4.832, 9.856, 23.503], [0.186, 8.725, 18.564], [2.018, 9.854, 23.552], [6.399, 0.699, 15.883], [-0.082, 10.072, 15.877], [6.992, 0.955, 19.614], [5.909, 9.598, 19.417], [10.079, 6.354, 23.486], [4.832, 6.355, 23.508], [8.381, 9.856, 19.747], [7.195, 7.975, 19.505], [2.987, 9.736, 19.969], [1.828, 8.133, 19.404], [5.164, 9.77, 16.647], [1.938, 4.637, 19.48], [8.71, 2.854, 22.012], [9.343, 2.669, 18.159], [2.345, 1.105, 21.737], [10.121, 4.601, 21.534], [5.283, 1.342, 18.64], [2.348, 8.107, 21.738], [4.871, 4.608, 21.549], [8.031, 1.342, 14.781], [10.076, 9.859, 23.485], [7.592, 1.102, 21.733], [2.982, 1.186, 17.594], [9.045, 10.082, 14.416], [4.72, 7.423, 15.448], [7.832, 9.695, 16.148], [3.127, 6.625, 16.569], [6.805, 7.711, 15.795], [5.413, 0.339, 14.25], [0.682, 3.958, 14.142], [2.971, 8.459, 17.804], [8.641, 4.182, 17.053], [8.618, 6.244, 13.216], [3.9, 1.293, 11.801], [0.612, 2.73, 15.951], [9.532, 5.972, 18.143], [7.477, 3.711, 15.082], [2.156, 5.374, 15.013], [8.274, 8.278, 14.065], [0.255, 6.302, 13.602], [3.745, 9.359, 14.639], [7.266, 5.84, 14.858], [3.463, 4.733, 17.873], [4.16, 2.112, 13.638]]}, "run_times": ["melt and quench of 2 cells with the learned potential PET-MAD, 64 runs (164 atoms): 2,638 to 8,267 s each on 4 vCPUs (AMD EPYC, Intel Xeon).", "r²SCAN relaxation, 128 runs (164 atoms): 107 to 719 s each on 16 vCPUs (AMD EPYC, Intel Xeon).", "HSE06 single point, 4 runs (164 atoms): 399 to 619 s each on 16 vCPUs (AMD EPYC, Intel Xeon)."]}